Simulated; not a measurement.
{"formula": "AgAsSe2", "space_group": "R-3m", "property": "relaxed structure and ground state", "method": {"name": "PBEsol", "program": "VASP 6.6.1", "in_general": "The crystal is relaxed with density functional theory in VASP, a plane-wave PAW code, using PBEsol, a GGA functional, with spin. DFT starts from a learned potential's guess (PET-MAD or PET-OMat) where that lies near the starting structure, and from the starting structure too where the guess goes far. A few collinear magnetic orders are tried wherever a moment survives, and the relaxation keeps the starting symmetry unless such an order lowers it. All this is at 0 K, for perfectly ordered crystals, without zero-point energy, spin–orbit coupling, a Hubbard U or long-range dispersion forces. VASP gives the energies, forces and stresses, and our own optimiser moves the atoms and the cell, with the stress corrected for the finite cutoff."}, "structure": {"cell": {"a": 3.868, "c": 19.052}, "sites": [["Ag", "3a", 0, 0, 0], ["As", "3b", 0, 0, 0.5], ["Se", "6c", 0, 0, 0.2475]], "relaxed_in": "PBEsol", "starting_structure": "a measured one from the Crystallography Open Database", "before_relaxation": {"space_group": "R-3m", "cell": {"a": 3.915, "c": 20.376}, "sites": [["Ag", "3a", 0, 0, 0], ["As", "3b", 0, 0, 0.5], ["Se", "6c", 0, 0, 0.24]]}}, "values": {"volume_Å3_per_atom": 20.57, "density_g_per_cm3": 6.88, "formation_energy_eV_per_atom": -0.089, "band_gap_eV": 0.0, "magnetic_order": "none"}, "measured": ["Measured at an unlisted temperature: a = 3.915 Å and c = 20.376 Å (Izvestiya Vysshikh Uchebnykh Zavedenii, Khimiya i Khimicheskaya Tekhnologiya 28, 7, 1985; COD 1509200). The relaxed volume is 8.7% smaller. In the measured cell, the relaxed fractional coordinates put every atom within 0.16 Å of its measured place. One Ag atom's 6 nearest Se in the measured crystal lie at a mean of 2.95 Å, and in the relaxed one the same atoms lie at a mean of 2.77 Å. Either the calculation or the measurement may be at fault, since published coordinates are often much less sure than the cell."], "notes_on_the_results": {"notes": ["Relaxed AgAsSe₂: space group R-3m, 4 atoms in the primitive cell, 20.57 Å³ per atom, 6.88 g/cm³", "Neighbours: Ag has 6 Se at 2.77 Å [AgSe₆ octahedron]. As has 6 Se at 2.71 Å [AsSe₆ octahedron]. Se has 3 As at 2.71 Å and 3 Ag at 2.77 Å. The shortest Ag–Ag distance is 3.87 Å.", "Formation energy: −0.089 eV per atom, from fcc Ag (space group Fm-3m), grey As (space group R-3m) and trigonal Se (space group P3_121).", "Magnetism: no moments. No lower state came from starting with parallel spins.", "Band gap (PBEsol): none, as the valence and conduction bands overlap, by at least 0.25 eV. The density of states at the Fermi level, averaged over about 0.1 eV, is 0.16 per eV per atom."]}, "run_times": {"this_calculation": ["VASP, PBEsol single point, 3 runs (4 atoms, light settings): from 13 s (256 k-points) to 26 s (256 k-points, spin-polarised) on 16 vCPUs, summing to 60 s.", "The learned potential PET-OMat, finite-difference Hessian to precondition DFT's relaxation, 3 runs (4 atoms): 12 to 13 s each on 4 vCPUs (AMD EPYC), summing to 37 s.", "VASP, PBEsol relaxation, 3 runs (4 atoms): from 36 s (256 k-points, 3 steps) to 80 s (1,372 k-points, 3 steps) on 16 vCPUs, summing to 2.6 min.", "VASP, PBEsol single point with band energies (4 atoms, 500 k-points, bands at 757 k-points): 78 s on 16 vCPUs (Intel Xeon).", "Together these used 82 vCPU-minutes."]}}